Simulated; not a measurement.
{"formula": "C4H18Cl4MnN8O4", "space_group": "P2_1/c", "property": "band gap", "method": {"name": "HSE06, without phonons or spin–orbit coupling", "program": "dft", "known_error": "We have no test on such salts of divalent manganese, and in our tests on ten ionic halides without moments, to which it gave 4 to 6 eV, HSE06 was 1.1 to 2.6 eV narrower than the measured band gap."}, "notes": ["The least direct gap is taken within one spin.", "Excitations within a partly filled d shell can absorb light far below this gap.", "Coordinates of k are in the reciprocal axes of the conventional cell.", "The remaining notes are on the crystal's structure and ground state.", "r²SCAN+rVV10 can choose the wrong magnetic order, or give one to a crystal that really has none."], "caution": "The crystal's structure or ground state is in some doubt; see the notes after the results.", "structure": {"cell": {"a": 6.278, "b": 11.346, "c": 11.72, "beta": 108.38}, "sites": [["Mn", "2a", 0, 0, 0], ["C", "4e", 0.2213, 0.124, 0.6468], ["C", "4e", 0.2436, 0.5898, 0.1234], ["O", "4e", 0.2113, 0.1384, 0.9652], ["O", "4e", 0.254, 0.1478, 0.55], ["N", "4e", 0.2, 0.2036, 0.7256], ["N", "4e", 0.2011, 0.0079, 0.6797], ["N", "4e", 0.2307, 0.6926, 0.1744], ["N", "4e", 0.2914, 0.5826, 0.0219], ["H", "4e", 0.1365, 0.5061, 0.2482], ["H", "4e", 0.1848, 0.1794, 0.8065], ["H", "4e", 0.2161, 0.2192, 0.9995], ["H", "4e", 0.209, 0.2091, 0.2081], ["H", "4e", 0.2266, 0.6946, 0.2604], ["H", "4e", 0.2612, 0.7317, 0.6363], ["H", "4e", 0.2885, 0.5026, 0.9831], ["H", "4e", 0.3214, 0.6575, 0.9825], ["H", "4e", 0.3695, 0.1146, 0.9925], ["Cl", "4e", 0.2238, 0.5016, 0.7193], ["Cl", "4e", 0.275, 0.6402, 0.4524]], "relaxed_in": "r²SCAN+rVV10", "starting_structure": "a measured one from the Crystallography Open Database"}, "values": {"band_gap_eV": 4.72, "gap_type": "between opposite spins", "valence_top_at": "zone-boundary point k = (0.5, 0, 0)", "conduction_bottom_at": "Γ", "least_direct_gap_eV": 4.77, "least_direct_gap_at": "zone-boundary point k = (0.5, 0, 0)"}, "ground_state": {"method": "r²SCAN+rVV10", "program": "dft", "energy_above_hull_meV_per_atom": 44, "band_gap_eV": 3.29, "magnetic_order": "ferromagnetic", "kind_of_order_is_decided_in_this_method": false}, "notes_on_the_results": {"notes": ["The valence top is in the majority spin, and the conduction bottom in the other.", "The remaining notes are on the crystal's structure and ground state.", "The magnetic order is undecided, since the lowest states are too close to rank with confidence.", "The gap depends on the order: in r²SCAN+rVV10 and on the same k-points, another state, with opposed spins and no net moment, has a gap that is 0.05 eV wider."]}, "run_times": {"this_property": ["HSE06 single point with band energies (78 atoms, 6 k-points, bands at 8 k-points, spin-polarised): 2.9 min on 32 vCPUs (Intel Xeon)."]}}